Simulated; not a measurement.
{"formula": "BaMgSiS4", "space_group": "P2_1/m", "property": "refractive index and optical absorption", "method": {"name": "r²SCAN by independent particles, moved to HSE06's gap, without excitons, local fields, phonons or spin–orbit coupling", "program": "dft", "known_error": "In our tests on 54 crystals with direct gaps over 1.2 eV, it missed the refractive index measured below the gap by 3% on average, while Abbe numbers were about a quarter too high, and absorption near the edge was often only half the measured."}, "notes": ["The onsets share the error of HSE06's gap. In our tests on 150 semiconductors to which it gave 1 to 4 eV, HSE06 missed the measured gap by 0.3 eV on average, and was up to about 1 eV too narrow in ionic ones.", "Coordinates of k are in the reciprocal axes of the conventional cell.", "The remaining notes are on the crystal's structure and ground state.", "The gap in r²SCAN is typically 20 to 30% too narrow, by our tests."], "values": {"refractive_index_at_long_wavelengths": 2.18, "electronic_permittivity": 4.74, "refractive_index_at_589_nm": 2.25, "refractive_index_at_589_nm_by_polarisation": {"along b": 2.23, "at 8° from a": 2.24, "nearly perpendicular to the ab plane": 2.29}, "birefringence_at_long_wavelengths": 0.058, "birefringence_at_589_nm": 0.063, "abbe_number": 21, "onset_of_direct_absorption_at_1_per_μm_eV": 4.16, "onset_above_band_gap_eV": 0.63, "onset_of_direct_absorption_at_10_per_μm_eV": 4.76, "direct_absorption_at_589_nm_per_μm": 0, "efficiency_of_an_ideal_solar_cell_0.5_μm_thick_by_direct_absorption_percent": 0.2}, "structure": {"cell": {"a": 6.072, "b": 6.831, "c": 8.38, "beta": 106.27}, "sites": [["Ba", "2e", 0.2471, 0.25, 0.067], ["Mg", "2e", 0.1663, 0.25, 0.5163], ["Si", "2e", 0.7777, 0.25, 0.684], ["S", "2e", 0.5357, 0.25, 0.4515], ["S", "2e", 0.6594, 0.25, 0.8971], ["S", "4f", 0.0191, 0.0123, 0.7105]], "relaxed_in": "r²SCAN", "starting_structure": "a calculated one from the Alexandria database"}, "ground_state": {"method": "r²SCAN", "program": "dft", "energy_above_hull_meV_per_atom": 78, "magnetic_order": "none"}, "notes_on_the_results": {"notes": ["Every transition is moved up by 0.52 eV, which makes the least direct gap 3.60 eV, as in HSE06. The band gap in HSE06 is 3.53 eV, and without phonons nothing is absorbed between the two.", "The transition across r²SCAN's least direct gap, at a point near k = (0.17, 0, 0.33), is forbidden or nearly so: its Kane energy 2|p|²/m is under 0.01 eV. The first transition at that point whose mean Kane energy is 1 eV or more lies 1.59 eV higher.", "Direct absorption that is under 1 per μm, but can still matter in a thick piece, begins at the least direct gap of 3.60 eV.", "Some polarisation reaches 1 per μm at 3.89 eV, and at 4.42 eV all of them do, a spread of 0.52 eV. The first polarisation lies along b and the last at 26° from a, 90° apart.", "Up to 11 eV, the mean ε₂, smoothed by 0.1 eV, has a peak of 8.7 at 6.9 eV."]}, "run_times": {"this_property": ["HSE06 single point with band energies (14 atoms, 30 k-points, bands at 7 k-points): 14 s on 16 vCPUs (AMD EPYC).", "r²SCAN single point with independent-particle optics (14 atoms, 48 k-points, 24-point k-mesh for the optics, 120 bands, k·p interpolation between the k-points): 85 s on 4 vCPUs (AMD EPYC).", "r²SCAN single point with independent-particle optics (14 atoms, 48 k-points, 1 k-point for the optics, 38 empty bands): 22 s on 4 vCPUs (AMD EPYC).", "Together these used 11 vCPU-minutes."]}}